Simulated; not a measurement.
{"material": "amorphous Si₅₄Ge₂₂Ti₁₆B₈ oxide", "nominal_atomic_percent": {"B": 2.7, "Ge": 7.43, "O": 66.22, "Si": 18.24, "Ti": 5.41}, "how_its_cells_were_made": "The learned potential PET-MAD-S 1.6 cooled 6 melts of about 99 atoms (starting temperature 4100 to 4500 K) at 110 to 120 K/ps, with its pressure corrected to DFT's, to 45% of their starting temperature, and then to 300 K in a few ps. VASP, in r²SCAN+rVV10 without spin, then relaxed each glass's atoms and volume at 0 K. Springs kept the hot anions from pairing. So fast a quench leaves more disorder than a real glass has, and the composition may really crystallise or unmix.", "caution": "Some of these results are doubtful; see the notes after them.", "cells": 6, "density": {"method": "The volume that VASP's r²SCAN+rVV10 gave after the learned potential's quench.", "known_error": "It was 4% from the measured density (root mean square) in 45 oxide glasses and dense films.", "caution": "Some of these results are doubtful; see the notes after them.", "g_per_cm3": 2.62, "notes_on_the_results": {"caution": ["In cells 3, 5 and 6, 7.9 to 9.3% of the volume lies over 2.2 Å from any atom, where another cell of this glass has 1%. Such holes can put the density, the conductivity and the dielectric constants far under a dense film's."]}}, "thermal_conductivity": {"method": "Calculated by the harmonic theory of Allen and Feldman, in r²SCAN+rVV10 without spin, by our plane-wave PAW DFT code. That relaxed each cell's atoms again at its volume, to 0.003 eV/Å, and found its force constants by perturbation theory, at 500 eV and Γ. They were interpolated to 4×4×4 wavevectors, with the long-ranged forces of the Born charges. A mode's diffusivity sums its couplings to the others by the heat flux, and we gave that sum's delta function a Gaussian's standard deviation of 1.4 to 1.5 meV, which is four spacings of the lower half of the modes. The modes have Bose–Einstein statistics, and the structure is frozen at every temperature. Anharmonicity, the long free paths of sound waves, any electrons' heat and a film's interfaces are left out.", "known_error": "It usually reads low, and it failed its check on films. For about 55 bulk oxide glasses at room temperature, it gave a median 0.8 of the measured value, and 0.65 to 1.1 for eight in ten. About a quarter of those were measured as diffusivities, which we multiplied by our own heat capacities. For 19 oxide and nitride films the median was 0.8 too, but that range was 0.5 to 1.6, and it predicted the changes between one laboratory's films no better than assuming none. In–Zn and In–Ga–Zn oxides read 0.45 to 0.75, and no oxide of Hf or Zr could be checked. Other temperatures are nearly unchecked, and the cold values can be much lower still, as Si₃N₄'s was at 100 K.", "numerical_tests": "In tests on three to fourteen oxide cells each, other k-points, a higher cutoff or HSE06 moved the value at 300 K by under 2%. Twice the atoms moved Al₂O₃'s by 2%, and SiO₂'s by −1 ± 8%. VASP's force constants, with our own sum, agreed within 3% in two cells.", "cautions": ["Some of these results are doubtful; see the notes after them."], "at_300_k_w_per_m_k": 0.719, "its_standard_error_over_the_cells": 0.02, "by_cell_at_300_k_w_per_m_k": {"1": 0.838, "2": 0.705, "3": 0.698, "4": 0.69, "5": 0.673, "6": 0.707}, "thermal_diffusivity_at_300_k_mm2_per_s": 0.42, "by_temperature_w_per_m_k": {"100 K": 0.407, "150 K": 0.534, "200 K": 0.617, "250 K": 0.675, "300 K": 0.719, "400 K": 0.779, "500 K": 0.817, "600 K": 0.843}, "notes_on_the_results": {"cautions": ["In cells 1 and 4, some interpolated modes away from Γ are imaginary, and are left out."]}}, "minimum_thermal_conductivity": {"method": "Cahill and Pohl's formula, for comparison, with the speeds of sound from Voigt's averages of VASP's r²SCAN+rVV10 elastic constants. For those a learned potential proposed how the ions follow a strain.", "known_error": "For about 75 oxides and nitrides, the value at 300 K was a median 1.0 times the measured one, and 0.7 to 1.6 for eight in ten. Such cells' Young's moduli average about a fifth under the measured ones, so the speeds are probably a tenth low.", "longitudinal_and_transverse_speeds_km_per_s": [4.91, 2.87], "at_300_k_w_per_m_k": 0.87, "at_high_temperature_w_per_m_k": 0.97}, "thermodynamics": {"method": "Our harmonic sums over the same r²SCAN+rVV10 modes of our DFT code, at constant volume.", "known_error": "They weren't checked against measurements. They leave out anharmonicity, expansion, the glass transition and the configurational entropy.", "heat_capacity_j_per_g_k": {"100 K": 0.257, "150 K": 0.386, "200 K": 0.492, "250 K": 0.58, "300 K": 0.653, "400 K": 0.763, "500 K": 0.836, "600 K": 0.886}, "vibrational_entropy_at_300_k_j_per_k_and_mole_of_atoms": 16.1, "zero_point_energy_mev_per_atom": 96.0}, "vibrations": {"method": "Our sums over the same harmonic r²SCAN+rVV10 modes and Allen–Feldman diffusivities of our DFT code, with the cells pooled. A participation ratio is 1 where all atoms share a mode's energy equally.", "known_error": "They weren't checked against measurements. In four cells of various glasses, VASP's wavenumbers agreed within about 5 cm⁻¹ (root mean square). So small a cell describes the lowest band poorly, and overstates a localised mode's participation ratio.", "columns": ["per cent of the modes", "their mean diffusivity in mm²/s", "per cent of the conductivity at 300 K", "their mean participation ratio at Γ", "per cent of the infrared intensity at Γ, by the Born charges of every cell"], "by_wavenumber_per_cm": {"0 to 100": [8.1, 0.808, 24.5, 0.45, 0.1], "100 to 200": [13.1, 0.627, 29.7, 0.47, 0.6], "200 to 300": [14.0, 0.443, 21.0, 0.44, 3.0], "300 to 400": [12.3, 0.291, 10.8, 0.4, 5.2], "400 to 500": [9.0, 0.231, 5.4, 0.36, 6.8], "500 to 600": [6.6, 0.183, 2.7, 0.28, 4.1], "600 to 700": [6.8, 0.138, 1.7, 0.22, 6.4], "700 to 800": [6.3, 0.154, 1.4, 0.22, 8.1], "800 to 900": [5.0, 0.121, 0.7, 0.14, 12.6], "900 to 1000": [5.7, 0.16, 0.8, 0.14, 18.8], "1000 to 1100": [6.5, 0.212, 0.9, 0.17, 19.8], "1100 to 1200": [4.3, 0.211, 0.4, 0.11, 6.5], "1200 to 1300": [1.2, 0.093, 0.0, 0.05, 3.0], "1300 to 1400": [0.6, 0.071, 0.0, 0.03, 2.5], "1400 to 1500": [0.5, 0.067, 0.0, 0.03, 2.0], "1500 to 1600": [0.1, 0.083, 0.0, 0.02, 0.3], "2000 to 2100": [0.1, 0.003, 0.0, 0.02, 0.1]}}, "dielectric_response": {"method": "Perturbation theory in r²SCAN+rVV10 by our DFT code, on a shifted 2×2×2 mesh, with the ions' part from the harmonic modes at Γ. One soft mode can dominate that part in a cell, so these are medians over every cell.", "known_error": "These weren't themselves checked against measurements. In 356 oxide cells both constants were a median 2% above those of a method in VASP, whose static constant erred by about 25% against measured oxides. That one was 1.6 to 1.8 times too high for five of nine films with much La or Zr, and only 0.4 to 0.6 of the four highest measured constants, those of Nb₂O₅, SrTa₂O₆, LaLuO₃ and a bismuth borate.", "electronic_dielectric_constant": 2.46, "static_dielectric_constant": 5.05, "mean_born_charges_e": {"B": 2.4, "Ge": 3.37, "O": -1.71, "Si": 3.36, "Ti": 3.92}}, "notes_on_the_results": {"caution": ["In these cells, as last relaxed in r²SCAN+rVV10 by our DFT code, boron has only two neighbours within 2 Å at 1 of 16 sites. The learned potential's fast quench often leaves such atoms, which a real glass needn't have. In r²SCAN+rVV10, cells with them typically have a harmonic mode at 1,800 to 2,100 cm⁻¹, which cells without them lack."]}, "run_times": ["r²SCAN+rVV10 relaxation, perturbation theory with a field and Allen–Feldman sums in our DFT code, 6 runs (98 to 100 atoms): 465 to 619 s each on 16 vCPUs (AMD EPYC)."]}